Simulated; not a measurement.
{"formula": "V4RuRh4", "space_group": "I4/mmm", "property": "electric field gradients and quadrupole couplings", "method": {"name": "r²SCAN", "program": "dft", "known_error": "In our tests on 74 crystals, none a known magnet or with a U, 83 quadrupole couplings lay typically 10% from the measured ones, but small ones can be far off, and in four salts with nearly degenerate d orbitals Fe's Mössbauer splittings were mostly 1.6 to 3 times too large."}, "notes": ["The gradients are for atoms at rest. Vzz is the tensor's principal value of largest size. A coupling is the size of eQVzz/h, for the isotope's tabulated quadrupole moment Q (Stone, IAEA, INDC(NDS)-0833, 2021)."], "caution": "Some of these results are doubtful; see the notes after them.", "values": {"sites": {"V": {"Vzz_1e21_V_per_m2": -1.72, "asymmetry": 0.02, "Vzz_axis": "at right angles to c (towards a neighbouring Rh)", "isotope": "51V", "quadrupole_coupling_size_MHz": 2.16, "highest_NQR_line_MHz": 0.462}, "Ru": {"Vzz_1e21_V_per_m2": -6.06, "asymmetry": 0.08, "isotope": "101Ru", "quadrupole_coupling_size_MHz": 67.4, "highest_NQR_line_MHz": 20.2}, "Rh": {"Vzz_1e21_V_per_m2": 2.23, "asymmetry": 0.95}}}, "structure": {"cell": {"a": 7.947, "c": 3.88}, "sites": [["V", "8i", 0.318, 0, 0], ["Ru", "2a", 0, 0, 0], ["Rh", "8h", 0.3316, 0.3316, 0]], "relaxed_in": "r²SCAN", "starting_structure": "a calculated one from the Alexandria database"}, "ground_state": {"method": "r²SCAN", "program": "dft", "energy_above_hull_meV_per_atom": 89, "magnetic_order": "antiferromagnetic", "kind_of_order_is_decided_in_this_method": false}, "notes_on_the_results": {"notes": ["Among the atoms of V, Vzz lies along 2 different directions.", "By Löwdin's projections, V's d orbitals hold 3.83 electrons, and dxy + dx²−y² − (dxz + dyz)/2 − dz² is −0.05, with z along the axis of Vzz. These counts move charge from anions to cations, so they compare only between sites with like neighbours, and to about 0.03 electron. A positive imbalance makes Vzz more positive, but uneven p orbitals, which aren't counted, often outweigh it.", "At Ru and Rh, a coarser mesh of k-points may change the gradient by up to a quarter, or by 0.04 × 10²¹ V/m² where it is small.", "The gradients are those of the magnetic state, whose order, uneven filling of the orbitals or slight distortion can give a site a gradient or an asymmetry that the structure's symmetry forbids. Where it makes a site's atoms differ, the largest is given. Vzz runs from +2.13 to +2.23 at Rh. An NQR line leaves out the hyperfine field of that order, which would split it.", "Where the asymmetry is near 1, Vzz's sign and axis say little.", "The remaining notes are on the crystal's structure and ground state.", "The magnetic order is undecided, since the lowest states are too close to rank with confidence. DFT often gives a metal weak moments that the real one lacks, so this one's may not be real.", "In its magnetic order, a distortion strains the crystal by up to 0.5%, which is averaged out in the structure that is given."]}, "run_times": {"this_property": ["r²SCAN single point with electric field gradients, 2 runs (18 atoms, spin-polarised): 30 s (432 k-points) and 90 s (768 k-points) on 16 vCPUs.", "r²SCAN single point (18 atoms, 648 k-points, spin-polarised): 77 s on 16 vCPUs (AMD EPYC).", "Together these used 53 vCPU-minutes."]}}